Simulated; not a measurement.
{"property": "energy of a planar fault", "host": "GaP", "host_structure": "zinc-blende", "fault": "intrinsic stacking fault on (1 1 1)", "condition": "+2% of biaxial strain", "series": ["The intrinsic stacking fault on (1 1 1) in zinc-blende GaP, by biaxial strain"], "definition": "The energy is the excess over the perfect crystal, for each unit of the fault's area. The strain lies in the fault's plane, and the crystal is free along the normal.", "method": "r²SCAN, with plane waves and PAW, in a periodic cell of 28 atoms with no vacuum, and one fault in its 44 Å. The stacking defines the structure, so none was searched for. The atoms and the cell relaxed along the normal, keeping the threefold symmetry. The plane waves faded out smoothly about a cutoff of 360 eV, with Gaussian smearing of 0.01 eV, and energies are taken to zero width. It was relaxed on 7×7×1 k-points, and its energy is on 12×12×1. The DFT code's search for lower electronic states ran on each final structure, and included magnetic ones. HSE06, PBEsol and LDA repeated it as single points on r²SCAN's structures, at 300, 300 and 300 eV. The structures were scaled by 0.998 for PBEsol and 0.989 for LDA, which brings the pure host to that functional's own volume. HSE06 took the coarser mesh, and its energies add r²SCAN's change from that to the finer one. TASK gave band edges alone. There is no spin–orbit coupling, and no vibration or temperature. Neighbours are listed out to 2.88 Å, or to 1.22 times the nearest one's distance if that is more.", "known_errors": "Against measured intrinsic, I2 and single Shockley faults in 20 semiconductors, the median error was 10% (6 mJ/m²) in r²SCAN, 11% in HSE06, 18% in PBEsol and 29% in LDA. r²SCAN missed by a factor of 1.7 to 4.6 in ZnO, where it was low, and in GaN, InN, BeO, ZnS and ZnSe, where it was high. Other stackings' energies weren't checked. Cells half as long again moved 14 faults' energies by 1.2 mJ/m² (0.5%) on average, and at most by 9 (2.5%). The effect of strain or of carriers hasn't been checked against measurements.", "fault_energy_mJ_per_m2": {"r2SCAN": 63.2, "HSE06": 53.1, "PBEsol": 54.5, "LDA": 59.2}, "agreement": "The methods agree on the sign. They span 10.1, or 18% of their mean size.", "band_edges": {"about": "These are one-electron levels of the repeated cell, with no exciton. Each shift is from the perfect crystal's edge, aligned by the atoms' potentials midway between faults, and a narrowing over the gap means that the bands overlap. r²SCAN looked for the edges at the crystal's valleys and along lines of the plane's zone, and the other functionals took its best k-points, which are in the cell's first two reciprocal vectors. A share is a level's within 4 Å of a fault's middle, where 21% of the atoms lie. A level that the fault binds weakly or repels depends on the faults' spacing, and on the field that their steps of potential leave between them. A shift away from the gap comes from the repetition, and a lone fault has none. Against 12 measured falls of an exciton's energy at stacking faults, HSE06's narrowing had a median error of 23% (0.03 eV). It was within 15% for six of seven faults in 4H-SiC and 78% too large for the (4,1) fault, and 31 to 52% too small in GaN, ZnO and GaAs. Other boundaries' levels weren't checked. Cells half as long again moved five narrowings by 0.02 eV (14%) on average, and more than doubled 3C-SiC's, which is polar.", "HSE06": {"perfect_gap_eV": 1.994, "narrowing_eV": 0.128, "last_filled_level": {"shift_eV": -0.009, "share_near_a_fault": 0.2, "k_in_the_plane": [0.0, 0.0]}, "first_empty_level": {"shift_eV": -0.138, "share_near_a_fault": 0.85, "k_in_the_plane": [0.0, 0.0]}}, "r2SCAN": {"perfect_gap_eV": 1.532, "narrowing_eV": 0.115, "last_filled_level": {"shift_eV": -0.01, "share_near_a_fault": 0.2, "k_in_the_plane": [0.0, 0.0]}, "first_empty_level": {"shift_eV": -0.124, "share_near_a_fault": 0.84, "k_in_the_plane": [0.0, 0.0]}}, "TASK": {"perfect_gap_eV": 2.104, "narrowing_eV": 0.131, "last_filled_level": {"shift_eV": -0.01, "share_near_a_fault": 0.2, "k_in_the_plane": [0.0, 0.0]}, "first_empty_level": {"shift_eV": -0.141, "share_near_a_fault": 0.86, "k_in_the_plane": [0.0, 0.0]}}, "agreement_on_the_narrowing": "The methods agree on the sign. They span 0.016, or 13% of their mean size."}, "rise_in_an_electron's_potential_energy_across_the_fault_towards_the_cation_face_eV": {"r2SCAN": 0.002, "HSE06": 0.012, "PBEsol": 0.0, "LDA": -0.008}, "at_the_fault_r2SCAN": {"energy_for_each_cell_of_the_plane_meV": 52.8, "area_of_that_cell_ang2": 13.39, "on_the_coarser_mesh_mJ_per_m2": 63.5, "expansion_along_the_normal_ang": 0.044, "layers_by_cubic_or_hexagonal_stacking": "cccccchhcccccc", "nearest_inequivalent_atoms": [{"element": "P", "height_ang": -3.53, "stacking": "cubic", "neighbours_ang": "1 Ga at 2.363, 3 Ga at 2.396", "bader_charge_e": -0.92}, {"element": "Ga", "height_ang": -2.76, "stacking": "hexagonal", "neighbours_ang": "1 P at 2.376, 3 P at 2.396", "bader_charge_e": 0.92}, {"element": "P", "height_ang": -0.38, "stacking": "hexagonal", "neighbours_ang": "1 Ga at 2.376, 3 Ga at 2.397", "bader_charge_e": -0.93}, {"element": "Ga", "height_ang": 0.38, "stacking": "hexagonal", "neighbours_ang": "1 P at 2.376, 3 P at 2.397", "bader_charge_e": 0.92}, {"element": "P", "height_ang": 2.76, "stacking": "hexagonal", "neighbours_ang": "1 Ga at 2.376, 3 Ga at 2.395", "bader_charge_e": -0.92}, {"element": "Ga", "height_ang": 3.52, "stacking": "cubic", "neighbours_ang": "1 P at 2.363, 3 P at 2.395", "bader_charge_e": 0.92}]}, "perfect_crystal_r2SCAN": {"space_group": "F-43m (216)", "unstrained_cell_to_which_the_indices_refer": {"a_ang": 5.452, "b_ang": 5.452, "c_ang": 5.452, "alpha": 90.0, "beta": 90.0, "gamma": 90.0}, "bulk_modulus_at_fixed_shape_and_sites_GPa": 88, "unstrained_gap_eV": 1.85, "stress_xx_yy_zz_GPa_tension_positive": [3.8, 3.8, 0.0], "atoms": [{"element": "P", "neighbours_ang": "1 Ga at 2.364, 3 Ga at 2.394", "bader_charge_e": -0.92}, {"element": "Ga", "neighbours_ang": "1 P at 2.364, 3 P at 2.394", "bader_charge_e": 0.92}]}, "structure_r2SCAN": {"space_group": "P3m1 (156)", "cell_ang": [[3.932, 0.0, 0.0], [1.966, 3.405, 0.0], [0.0, 0.0, 43.754]], "atoms_ang": ["Ga 0.000 0.000 -0.022", "P 0.000 0.000 2.341", "Ga 3.932 2.270 3.100", "P 3.932 2.270 5.463", "Ga 1.966 1.135 6.222", "P 1.966 1.135 8.585", "Ga 0.000 0.000 9.344", "P 0.000 0.000 11.707", "Ga 3.932 2.270 12.466", "P 3.932 2.270 14.829", "Ga 1.966 1.135 15.588", "P 1.966 1.135 17.950", "Ga 0.000 0.000 18.717", "P 0.000 0.000 21.093", "Ga 1.966 1.135 21.863", "P 1.966 1.135 24.239", "Ga 0.000 0.000 25.001", "P 0.000 0.000 27.363", "Ga 3.932 2.270 28.121", "P 3.932 2.270 30.485", "Ga 1.966 1.135 31.243", "P 1.966 1.135 33.607", "Ga 0.000 0.000 34.365", "P 0.000 0.000 36.729", "Ga 3.932 2.270 37.487", "P 3.932 2.270 39.851", "Ga 1.966 1.135 40.610", "P 1.966 1.135 42.973"]}, "run_times": ["r²SCAN relaxation of the perfect crystal, in the DFT code (2 atoms): 7 s on 8 vCPUs (AMD EPYC).", "r²SCAN relaxation of a fault, with single points of it and of the perfect crystal, in the DFT code (28 atoms): 324 s on 16 vCPUs (Intel Xeon).", "HSE06 single points on r²SCAN's structures, in the DFT code (28 atoms): 593 s on 16 vCPUs (Intel Xeon Platinum 8259CL).", "PBEsol search for the perfect crystal's volume, in the DFT code (2 atoms): 5 s on 8 vCPUs (AMD EPYC).", "PBEsol single points on r²SCAN's structures, in the DFT code (28 atoms): 79 s on 16 vCPUs (Intel Xeon 6975P-C).", "LDA search for the perfect crystal's volume, in the DFT code (2 atoms): 5 s on 8 vCPUs (AMD EPYC).", "LDA single points on r²SCAN's structures, in the DFT code (28 atoms): 87 s on 16 vCPUs (Intel Xeon 6975P-C).", "TASK single points on r²SCAN's structures, in the DFT code (28 atoms): 464 s on 16 vCPUs (Intel Xeon)."]}